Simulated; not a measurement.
{"formula": "LaRh6P4", "space_group": "P-6m2", "property": "orbital make-up of the electronic states", "method": {"name": "r²SCAN, with Löwdin's projections of the states", "program": "our DFT code", "known_error": "In our tests on 61 crystals, our DFT code and VASP agreed within 0.05 eV on a centre and 1 point on a share nine times in ten, but another choice of orbitals often changes a share by 10 to 60% of itself, and typically moves a centre by 0.1 eV, or by 0.3 for an early metal's d and 0.7 for a metal's p."}, "notes": ["Our DFT code projects the states on free atoms' orbitals, made orthogonal by Löwdin's method, and our own script averages over energy, so counts and shares are approximate.", "A shell's centre is the mean energy of the middle 80% of its filled states, over all its element's atoms, and its marks are the means around their 10% and 90% points. Its count includes its share of the bonds, so a formally empty shell has one too.", "Energies are from the Fermi level, and states are counted down to −12 eV, or −17 for La 5d and P 3p. A shell may have gaps between its marks, so its centre is a mean and needn't be a level. Weight in a distant band can pull a mark far out, and the centre too.", "Densities of states are of both spins, and are converged to about 5%, except beside narrow peaks and in dips. Those at the Fermi level are averaged over about 0.1 eV, so beside a steep edge they take in its tail.", "The rest of the states lies in shells that aren't named, such as most elements' outer s, or in no orbital, as between the atoms. Most metals' empty p shells aren't projected on, so their neighbours' counts and shares take in part of that weight.", "The d shell of La is wide enough to take in part of the neighbours' states, so its weight in the filled states and at the Fermi level can be too high.", "The f shell of La is empty in the free atom, so its count is mixed in from other states, and its weight in the filled states and at the Fermi level depends much on the projection."], "structure": {"cell": {"a": 6.98, "c": 3.793}, "sites": [["La", "1a", 0, 0, 0], ["Rh", "3j", 0.5318, 0.4682, 0], ["Rh", "3k", 0.1992, 0.8008, 0.5], ["P", "1c", "1/3", "2/3", 0], ["P", "3k", 0.8072, 0.1928, 0.5]], "relaxed_in": "r²SCAN", "starting_structure": "a calculated one from the Alexandria database"}, "values": {"filled_shells": {"La 5d": {"electrons_per_atom": 2.3, "centre_eV": -3.88, "lower_mark_eV": null, "upper_mark_eV": -1.0}, "La 4f": {"electrons_per_atom": 0.3, "centre_eV": -2.59, "lower_mark_eV": -5.9, "upper_mark_eV": -0.6}, "Rh 4d": {"electrons_per_atom": 8.2, "centre_eV": -3.35, "lower_mark_eV": -6.2, "upper_mark_eV": -1.3}, "P 3p": {"electrons_per_atom": 3.4, "centre_eV": -5.4, "lower_mark_eV": -7.4, "upper_mark_eV": -1.9}}, "states_at_the_fermi_level_per_eV_per_atom": 0.45, "mean_states_per_eV_per_atom_in_ranges_from_the_fermi_level": {"−1.5 to 0 eV": 0.44, "−0.3 to 0 eV": 0.48, "0 to 0.3 eV": 0.48, "0 to 1.5 eV": 0.53}, "shares_at_the_fermi_level_percent": {"Rh 4d": 68, "P 3p": 19, "La 5d": 6, "La 4f": 1, "the rest": 6}, "states_at_the_fermi_level_per_eV_per_atom_of_its_element": {"La 5d": 0.29, "La 4f": 0.044, "Rh 4d": 0.56, "P 3p": 0.24}}, "ground_state": {"method": "r²SCAN", "program": "our DFT code", "energy_above_hull_meV_per_atom": 79, "magnetic_order": "none"}, "notes_on_the_results": {"notes": ["Part of La 5d lies far down, among the s bands, which pull its lower mark down to −9.9 eV, so that isn't given as a value.", "Within 1.5 eV of the Fermi level the density of states, per eV and atom and averaged over about 0.1 eV, is highest (0.73) at +1.35 eV. Within 1.5 eV of the Fermi level it is lowest (0.25) at −0.90 eV."]}, "run_times": {"this_property": ["Our DFT code, r²SCAN single point with density of states (11 atoms, 324 k-points, 2,057-point k-mesh for the density of states): 23 s on 16 vCPUs (AMD EPYC)."]}}